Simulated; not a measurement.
{"formula": "CaBiF6", "space_group": "R-3", "property": "phonon spectrum", "method": {"name": "harmonic phonons by finite displacements in r²SCAN", "program": "The DFT code for the forces and phonopy 4.13 for the interpolation, with our own scripts for the force constants and sums", "known_error": "In our tests of r²SCAN on magnetic insulators, mostly with a U, the highest optical frequency at Γ, without any longitudinal shift, was typically 1% from the measured one and at worst 35% (17 crystals), and the entropy, which lacks the spins' part, up to 22% too low (4)."}, "notes": ["The force constants are from frozen waves at 4 distinct wavevectors, on a superlattice that is at least 11 Å across.", "The sums over the modes are given whether or not the crystal survives to each temperature, and leave out anharmonicity, thermal expansion and the spins' part.", "An instability between the calculated wavevectors could be missed, as could a weak one to a uniform strain.", "The Debye temperature is that of a Debye spectrum with the same mean frequency, and can lie far from the usual one, which rests on the sound waves.", "The dispersion's lines are in the reciprocal axes of the conventional cell, and run from Γ up to the wave that doubles the primitive cell. A point with * is interpolated, which is least sure for the lowest branches, and can make a real mode imaginary. Without the LO–TO splitting, its longitudinal modes may be too low at ζ = 0, and any interpolated point is less sure.", "Wavevectors q are in the reciprocal axes of the conventional cell.", "The vibrations are calculated without spin–orbit coupling, which can shift them with such heavy atoms.", "The remaining notes are on the crystal's structure and ground state.", "r²SCAN can choose the wrong magnetic order, or give one to a crystal that really has none."], "caution": "Some of these results are doubtful; see the notes after them.", "structure": {"cell": {"a": 5.602, "c": 15.62}, "sites": [["Ca", "3a", 0, 0, 0], ["Bi", "3b", 0, 0, 0.5], ["F", "18f", 0.0092, 0.3774, 0.247]], "relaxed_in": "r²SCAN", "starting_structure": "a calculated one from the Materials Project"}, "values": {"has_imaginary_modes": false, "highest_frequency_cm-1": 529, "optical_frequencies_at_gamma_cm-1": [84, 84, 87, 87, 115, 128, 130, 130, 161, 194, 213, 213, 263, 263, 279, 383, 383, 388, 428, 428, 513], "frequencies_at_zone_boundary_cm-1": {"q = (0, 1/2, 1)": [22, 26, 32, 87, 90, 93, 97, 106, 116, 134, 138, 144, 172, 203, 221, 277, 283, 305, 387, 389, 401, 429, 488, 507], "q = (1/2, 0, 1/2)": [50, 58, 59, 73, 74, 76, 88, 123, 143, 145, 163, 180, 180, 194, 212, 254, 266, 291, 385, 386, 429, 431, 474, 520], "q = (0, 0, 3/2)": [55, 55, 65, 65, 71, 101, 107, 107, 135, 154, 154, 168, 194, 194, 202, 258, 258, 299, 383, 383, 428, 428, 488, 527]}, "dispersion_cm-1": {"(ζ, 0, 0)": {"ζ = 0": [0, 0, 0, 84, 84, 87, 87, 115, 128, 130, 130, 161, 194, 213, 213, 263, 263, 279, 383, 383, 388, 428, 428, 513], "ζ = 3/8*": [38, 50, 59, 74, 79, 87, 91, 116, 129, 134, 155, 177, 184, 197, 214, 263, 269, 286, 384, 389, 419, 431, 458, 519], "ζ = 3/4*": [32, 54, 63, 66, 72, 97, 107, 109, 125, 133, 152, 164, 193, 197, 209, 255, 277, 298, 379, 395, 416, 430, 474, 523], "ζ = 9/8*": [38, 52, 64, 71, 75, 94, 101, 114, 129, 135, 142, 170, 193, 199, 207, 260, 267, 295, 381, 386, 421, 430, 465, 526], "ζ = 3/2": [22, 26, 32, 87, 90, 93, 97, 106, 116, 134, 138, 144, 172, 203, 221, 277, 283, 305, 387, 389, 401, 429, 488, 507]}, "(ζ, ζ, 0)": {"ζ = 0": [0, 0, 0, 84, 84, 87, 87, 115, 128, 130, 130, 161, 194, 213, 213, 263, 263, 279, 383, 383, 388, 428, 428, 513], "ζ = 1/6*": [32, 46, 54, 73, 81, 96, 98, 109, 120, 129, 150, 180, 190, 198, 212, 262, 272, 280, 385, 388, 419, 427, 442, 519], "ζ = 1/4*": [39, 51, 62, 70, 73, 92, 103, 112, 116, 136, 165, 172, 186, 197, 204, 261, 278, 290, 384, 392, 420, 428, 469, 517], "ζ = 1/3*": [41, 46, 55, 69, 78, 92, 104, 109, 118, 137, 154, 160, 188, 200, 201, 267, 283, 297, 384, 394, 411, 430, 484, 513], "ζ = 1/2": [22, 26, 32, 87, 90, 93, 97, 106, 116, 134, 138, 144, 172, 203, 221, 277, 283, 305, 387, 389, 401, 429, 488, 507]}, "(0, 0, ζ)": {"ζ = 0": [0, 0, 0, 84, 84, 87, 87, 115, 128, 130, 130, 161, 194, 213, 213, 263, 263, 279, 383, 383, 388, 428, 428, 513], "ζ = 3/8*": [22, 22, 35, 81, 81, 90, 90, 116, 123, 132, 132, 168, 190, 211, 211, 262, 262, 283, 382, 382, 401, 429, 429, 517], "ζ = 3/4*": [39, 39, 59, 76, 76, 96, 96, 110, 124, 140, 140, 175, 188, 206, 206, 260, 260, 291, 381, 381, 429, 429, 434, 526], "ζ = 9/8*": [50, 50, 69, 69, 69, 103, 103, 103, 131, 149, 149, 171, 197, 198, 198, 259, 259, 297, 382, 382, 428, 428, 470, 529], "ζ = 3/2": [55, 55, 65, 65, 71, 101, 107, 107, 135, 154, 154, 168, 194, 194, 202, 258, 258, 299, 383, 383, 428, 428, 488, 527]}}, "density_of_states": {"bin_width_cm-1": 40, "percent_of_modes": [4, 15, 15, 13, 10, 6, 7, 6, 0, 9, 8, 2, 5, 1]}, "mean_frequency_cm-1": 216, "mean_frequency_by_element_cm-1": {"Ca": 224, "Bi": 123, "F": 231}, "debye_temperature_of_the_mean_frequency_K": 415, "widest_gap_cm-1": 73, "branch_groups": [{"branches": 15, "range_cm-1": [0, 221], "kinetic_energy_percent": {"F": 77, "Bi": 16}}, {"branches": 3, "range_cm-1": [254, 305], "kinetic_energy_percent": {"Ca": 61, "F": 33}}, {"branches": 5, "range_cm-1": [378, 492], "kinetic_energy_percent": {"F": 92}}, {"branches": 1, "range_cm-1": [507, 529], "kinetic_energy_percent": {"F": 96}}], "zero_point_energy_meV_per_atom": 40.3, "vibrational_free_energy_meV_per_atom": {"50 K": 39, "100 K": 35, "200 K": 16, "298 K": -12, "600 K": -140, "1000 K": -368}, "vibrational_entropy_J_per_K_mol_atoms": {"50 K": 4.7, "100 K": 11.9, "200 K": 23.5, "298 K": 31.9, "600 K": 48.2, "1000 K": 60.7}, "isochoric_heat_capacity_J_per_K_mol_atoms": {"50 K": 7.4, "100 K": 13.6, "200 K": 19.7, "298 K": 22.2, "600 K": 24.2, "1000 K": 24.7}, "isochoric_specific_heat_at_298_K_J_per_g_K": 0.488, "mean_on_site_force_constant_N_per_m": {"Ca": 141, "Bi": 375, "F": 84}, "rms_displacement_along_one_axis_at_298_K_Å": {"Ca": 0.122, "Bi": 0.116, "F": 0.177}, "rms_displacement_along_one_axis_at_0_K_Å": {"Ca": 0.052, "Bi": 0.037, "F": 0.079}, "rms_displacement_by_axis_at_298_K_Å": {"Ca": {"c": 0.115, "perpendicular to c": 0.126}, "Bi": {"c": 0.107, "perpendicular to c": 0.12}, "F": {"c": 0.185, "perpendicular to c": 0.172}}}, "ground_state": {"method": "r²SCAN", "program": "dft", "energy_above_hull_meV_per_atom": 91, "magnetic_order": "ferromagnetic", "kind_of_order_is_decided_in_this_method": false}, "notes_on_the_results": {"notes": ["No Born charges could be had, so the LO–TO splitting is left out near Γ, and the top of each band of modes may be too low. So may the highest frequency, and any gap between the bands may be too wide or not be real.", "The zone's boundary is listed only where a wave doubles the cell. The softest mode there has 68% of its kinetic energy on Bi and 22% on F.", "The forces are those of its calculated ferromagnetic order at 0 K.", "The remaining notes are on the crystal's structure and ground state.", "The magnetic order is undecided, since a rougher run with opposed spins, which are slight within the atomic spheres, ended near or below parallel spins and wasn't followed up.", "In r²SCAN, a gap as narrow as this crystal's is often half the real one, or less.", "By the formula's charges, its Bi has a partly filled s shell, so in the real crystal those ions may split into two valences, and have no moments. In our tests the lowest forms of BaBiO₃, SrBiO₃ and BiO₂ had two Bi sites and no moments."]}, "run_times": {"this_property": ["r²SCAN single point, 43 runs (spin-polarised): from 16 s (8 atoms, 8×8×8 k-mesh) to 1.9 min (16 atoms, 256 k-points) on 16 vCPUs (Intel Xeon), summing to 46 min.", "PBEsol single point (8 atoms, 4×4×4 k-mesh, spin-polarised): 10 s on 4 vCPUs (Intel Xeon).", "PBEsol single point (8 atoms, 9×9×9 k-mesh, spin-polarised): 8 s on 16 vCPUs (AMD EPYC).", "PBEsol relaxation, 2 runs (8 atoms, 320 k-points, spin-polarised): 4 s (2 steps) and 11 s (8 steps) on 16 vCPUs (AMD EPYC).", "PBEsol single point with band energies, 5 runs (8 atoms, 9×9×9 k-mesh, spin-polarised): from 8 s (bands at 7 k-points) to 22 s (bands at 24 k-points) on 16 vCPUs, summing to 63 s.", "phonopy, phonon spectrum and thermal properties from given force constants (8 atoms): 2 s on 4 vCPUs (AMD EPYC).", "phonopy, phonon density of states from given force constants (8 atoms): 1 s on 4 vCPUs (AMD EPYC).", "phonopy, phonon dispersion from given force constants (8 atoms): 2 s on 4 vCPUs (AMD EPYC).", "Together these used 13 vCPU-hours."]}}